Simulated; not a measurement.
{"formula": "Cr2C", "space_group": "R-3m", "property": "Bader charges", "method": {"name": "r²SCAN, with Bader's analysis of the density", "program": "our DFT code", "known_error": "In our tests on over 100 crystals, our DFT code's and VASP's mean charges of an element differed by 0.01 e in the median, and by about 0.3 e at most, in perchlorates, where our DFT code's match a calculation with all the electrons."}, "notes": ["A Bader charge is not an oxidation state: in a salt it's usually smaller, and in an alloy it also counts how the atoms share the space.", "Our own script averages the atoms' charges, and gives any maximum of the density on a bond between two like atoms of a non-metal or metalloid to those atoms.", "The remaining notes are on the crystal's structure and ground state.", "r²SCAN puts the magnetic metals Cr, Fe and Co too low in energy beside many of their compounds, so one that has been made can seem unstable, most of all where that element is among its competing phases.", "r²SCAN can choose the wrong magnetic order, or give one to a crystal that really has none."], "caution": "The crystal's structure or ground state is in some doubt; see the notes after the results.", "values": {"mean_charges_e": {"Cr": 0.82, "C": -1.63}, "mean_basin_volumes_Å3": {"Cr": 11.3, "C": 10.3}}, "structure": {"cell": {"a": 2.954, "c": 13.031}, "sites": [["Cr", "6c", 0, 0, 0.2519], ["C", "3a", 0, 0, 0]], "relaxed_in": "r²SCAN", "starting_structure": "a calculated one from the Alexandria database"}, "ground_state": {"method": "r²SCAN", "program": "our DFT code", "energy_above_hull_meV_per_atom": 71, "magnetic_order": "antiferromagnetic"}, "notes_on_the_results": {"notes": ["The remaining notes are on the crystal's structure and ground state.", "Another structure of this formula, one built by analogy with a form of V₂C, in space group Pbcn, lies 65 meV per atom below the crystal.", "Calculated moments can open a gap as narrow as this crystal's in one that is really a metal, as r²SCAN's do in TaSe₂, though a real gap may also be wider."]}, "run_times": {"this_property": ["Our DFT code, r²SCAN single point with Bader charges (3 atoms, 1,323 k-points, spin-polarised): 39 s on 4 vCPUs (Intel Xeon)."]}}